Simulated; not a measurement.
{"formula": "CdZn3Se4", "space_group": "Amm2", "property": "spin–orbit splittings at the band edges", "method": {"name": "r²SCAN with spin–orbit coupling", "program": "dft", "known_error": "In our tests on 11 semiconductors with no atom heavier than tellurium, r²SCAN's split-off energies were typically 5% under the measured ones (in Carrier and Wei, arXiv:cond-mat/0403409), while its gaps are usually too narrow, and its spin splittings have had only one test against measurement (Sakano et al., arXiv:1205.3005)."}, "notes": ["The bands, and so the gap, were made self-consistent with spin–orbit coupling, with no atom moved.", "The remaining notes are on the crystal's structure and ground state.", "The gap in r²SCAN+rVV10 is typically 20 to 30% too narrow, by our tests."], "caution": "The crystal's structure or ground state is in some doubt; see the notes after the results.", "values": {"r²SCAN_gap_without_the_coupling_eV": 1.51, "r²SCAN_gap_with_the_coupling_eV": 1.41, "valence_top_at": "Γ", "conduction_bottom_at": "Γ", "valence_split_off_energy_eV": 0.36, "valence_spin_splitting_meV": 0, "valence_spin_splitting_coefficient_α_eV_Å": 0.1, "conduction_spin_splitting_meV": 0, "conduction_spin_splitting_coefficient_α_eV_Å": "under 0.05"}, "measured": ["Measured on Zn3CdSe4 (alloy, F-43m): band gap 2.46 eV (film, 15 K, photoluminescence)."], "structure": {"cell": {"a": 4.057, "b": 8.147, "c": 11.548}, "sites": [["Cd", "2a", 0, 0, 0], ["Zn", "2a", 0, 0, 0.4969], ["Zn", "4e", 0.5, 0.2486, 0.2477], ["Se", "2b", 0.5, 0, 0.3722], ["Se", "2b", 0.5, 0, 0.8606], ["Se", "4d", 0, 0.2381, 0.6284]], "relaxed_in": "r²SCAN+rVV10", "starting_structure": "a calculated one from the Materials Project"}, "ground_state": {"method": "r²SCAN+rVV10", "program": "dft", "energy_above_hull_meV_per_atom": 19, "magnetic_order": "none"}, "notes_on_the_results": {"notes": ["Without the coupling, the valence edge at Γ has three levels within 93 meV. With it, the second pair of levels there lies 64 meV lower than the first, and the third 399 meV lower. That fits one threefold level which the crystal field has split, with a split-off energy of 360 meV, though the levels' orbitals weren't examined.", "Without the coupling, the conduction edge isn't a threefold level that lies clear of the other bands, so it gets no split-off energy.", "Spins at the valence edge: the band's two branches lie within 1 meV of each other. Near Γ they part by 2αk, with a linear coefficient α of 0.10 eV Å along [1 0 0] and next to nothing across it. The spins keep mostly to one axis, along [0 1 0]. Their component along it makes up 99% of their squared length, with each direction of k weighted by its splitting squared. By the same measure, Rashba's pattern makes up 43%.", "Spins at the conduction edge: the band's two branches lie within 1 meV of each other. Near Γ they have no splitting that is linear in k, or one with a coefficient under 0.05 eV Å.", "The remaining notes are on the crystal's structure and ground state.", "Another structure of this formula, one from the Materials Project in space group P-43m, lies 6 meV per atom below the crystal."]}, "run_times": {"this_property": ["r²SCAN single point, 2 runs (8 atoms): 9 s (54 k-points) and 20 s (224 k-points) on 4 vCPUs (AMD EPYC).", "r²SCAN single point with band energies, 2 runs (8 atoms, 54 k-points): 8 s (bands at 4 k-points) and 14 s (bands at 76 k-points) on 4 vCPUs (AMD EPYC).", "r²SCAN+SOC single point with band energies (8 atoms, 54 k-points, with a search for the band edges over many further k-points): 26 s on 16 vCPUs (AMD EPYC).", "Together these used 10 vCPU-minutes."]}}